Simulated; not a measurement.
{"series": "Loss of OH from Zn(OH)Z as a radical, in the gas", "what_changes": "the ligand Z, which stays", "about": "These values are gathered from the members' own records, and the series may have further members that aren't given here. A pair of members is compared in the methods that have both. The methods disagree on it if two put it in opposite orders, each by more than any stated margin, and it's otherwise too close to tell if one is within that margin. Signs are counted likewise. A percentage is null where the mean size is within the margin. Agreement between methods doesn't show that they're right.", "quantities": [{"quantity": "the reaction's enthalpy at 298 K, in kJ/mol", "methods_and_checks": ["Single points, in Gaussian bases, on PBE0-D3(BJ) structures, with shared vibrational and spin–orbit terms. CCSD(T) is in a triple-zeta basis, with MP2's correction to quadruple zeta. A member may never have been made. The check that follows covers only the members that are marked as within it. On 36 measured main-group bond enthalpies (nearly all to H, halogens or alkyls, and none of them to Ga or In), ωB97M-V is off by a mean of 10 kJ/mol (3.1%), and passes the marks that were set beforehand."], "members": [{"member": "ZnH(OH) (Z = H)", "ωB97M-V": 427.1, "PBE0-D3(BJ)": 411.4, "r²SCAN-D4": 417.8, "ωB97M(2)": 434.3, "CCSD(T)": 440.1}, {"member": "ZnMe(OH) (Z = Me)", "ωB97M-V": 426.2, "PBE0-D3(BJ)": 411.1, "r²SCAN-D4": 417.0, "ωB97M(2)": 434.0, "CCSD(T)": 438.9}, {"member": "ZnF(OH) (Z = F)", "ωB97M-V": 402.6, "PBE0-D3(BJ)": 388.3, "r²SCAN-D4": 393.4, "ωB97M(2)": 407.4, "CCSD(T)": 414.2}, {"member": "ZnCl(OH) (Z = Cl)", "ωB97M-V": 404.0, "PBE0-D3(BJ)": 388.9, "r²SCAN-D4": 394.2, "ωB97M(2)": 409.9, "CCSD(T)": 416.7}, {"member": "Zn(NMe2)(OH) (Z = NMe2, dimethylamido)", "ωB97M-V": 418.6, "PBE0-D3(BJ)": 401.4, "r²SCAN-D4": 402.3, "ωB97M(2)": 424.7, "CCSD(T)": 429.1}, {"member": "Zn(OH)2 (Z = OH, hydroxo)", "ωB97M-V": 410.1, "PBE0-D3(BJ)": 395.6, "r²SCAN-D4": 399.8, "ωB97M(2)": 415.2, "CCSD(T)": 421.5}], "agreement": {"margin": 4.0, "all methods": {"on_each_member's_sign": {"agree": 6, "disagree": 0}, "on_each_pair's_order": {"agree": 12, "disagree": 0, "too_close_to_tell": 3}}, "PBE0-D3(BJ) against ωB97M-V": {"on_each_member's_sign": {"agree": 6, "disagree": 0}, "on_each_pair's_order": {"agree": 13, "disagree": 0, "too_close_to_tell": 2}, "mean_difference": -15.3, "mean_absolute_difference_as_percent_of_the_mean_size": 3.7, "mean_absolute_difference_in_changes_between_members_as_percent_of_their_mean_size": 9.2}, "r²SCAN-D4 against ωB97M-V": {"on_each_member's_sign": {"agree": 6, "disagree": 0}, "on_each_pair's_order": {"agree": 12, "disagree": 0, "too_close_to_tell": 3}, "mean_difference": -10.7, "mean_absolute_difference_as_percent_of_the_mean_size": 2.6, "mean_absolute_difference_in_changes_between_members_as_percent_of_their_mean_size": 19.9}, "ωB97M(2) against ωB97M-V": {"on_each_member's_sign": {"agree": 6, "disagree": 0}, "on_each_pair's_order": {"agree": 13, "disagree": 0, "too_close_to_tell": 2}, "mean_difference": 6.15, "mean_absolute_difference_as_percent_of_the_mean_size": 1.5, "mean_absolute_difference_in_changes_between_members_as_percent_of_their_mean_size": 10.9}, "CCSD(T) against ωB97M-V": {"on_each_member's_sign": {"agree": 6, "disagree": 0}, "on_each_pair's_order": {"agree": 13, "disagree": 0, "too_close_to_tell": 2}, "mean_difference": 12.0, "mean_absolute_difference_as_percent_of_the_mean_size": 2.9, "mean_absolute_difference_in_changes_between_members_as_percent_of_their_mean_size": 8.9}}}, {"quantity": "the length of the bond that breaks, in Å", "methods_and_checks": ["Relaxed in PBE0-D3(BJ), in the DFT code. On 33 measured gas-phase bond lengths, PBE0-D3(BJ) is off by a mean of 0.009 Å (0.5%), and passes the marks that were set beforehand."], "members": [{"member": "ZnH(OH) (Z = H)", "PBE0-D3(BJ)": 1.765}, {"member": "ZnMe(OH) (Z = Me)", "PBE0-D3(BJ)": 1.769}, {"member": "ZnF(OH) (Z = F)", "PBE0-D3(BJ)": 1.748}, {"member": "ZnCl(OH) (Z = Cl)", "PBE0-D3(BJ)": 1.756}, {"member": "Zn(NMe2)(OH) (Z = NMe2, dimethylamido)", "PBE0-D3(BJ)": 1.759}, {"member": "Zn(OH)2 (Z = OH, hydroxo)", "PBE0-D3(BJ)": 1.754}]}]}